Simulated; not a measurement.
{"formula": "CsVHP3O10", "space_group": "C2/c", "property": "magnetic ground state among collinear orders", "method": {"name": "r²SCAN+U (U = 1 eV on V)", "program": "dft", "known_error": "On oxides and halides with a U in our tests, it told rightly whether a magnet has a net moment or is an antiferromagnet in 158 of 184, missed measured ordered moments by 0.3 μB on average, and gave an order to 10 of 11 that really have none. Its competing phases and elements may have used one too. Put on one zero, their energies agreed within 0.13 meV per atom in nine of ten, but about one magnetic run in fifty ended in another state."}, "notes": ["The moments are spins alone, and a site's is that within a sphere whose radius is about 0.4 of its atom's shortest bond.", "In our tests on oxides, the gap in r²SCAN with a U missed measured ones by 0.5 eV on average, and was about as often too wide as too narrow."], "caution": "Some of these results are doubtful; see the notes after them.", "values": {"magnetic_order": "antiferromagnetic", "kind_of_order_is_decided_in_this_method": true, "net_moment_μB_per_formula_unit": 0.0, "site_moments_μB": {"V": [1.56, -1.56]}, "list_of_orders": [{"order": "the ground state's order (spins opposed in all of the V–V pairs at 6.16 Å, all at 6.30 Å and none at 7.49 Å)", "energy_meV_per_magnetic_atom": -0.6}, {"order": "spins opposed in none of the V–V pairs at 6.16 Å, all at 6.30 Å and all at 7.49 Å", "energy_meV_per_magnetic_atom": -0.6}, {"order": "spins opposed in half of the V–V pairs at 6.16 Å, half at 6.30 Å and all at 7.49 Å", "energy_meV_per_magnetic_atom": -0.4}, {"order": "spins opposed in half of the V–V pairs at 6.16 Å, half at 6.30 Å and none at 7.49 Å", "energy_meV_per_magnetic_atom": -0.3}, {"order": "parallel spins", "energy_meV_per_magnetic_atom": 0}]}, "structure": {"cell": {"a": 12.144, "b": 8.787, "c": 9.018, "beta": 110.63}, "sites": [["Cs", "4e", 0, 0.0599, 0.25], ["V", "4c", 0.25, 0.25, 0], ["H", "4d", 0.25, 0.25, 0.5], ["P", "4e", 0, 0.6247, 0.25], ["P", "8f", 0.2068, 0.4395, 0.301], ["O", "8f", 0.0718, 0.287, 0.8933], ["O", "8f", 0.0827, 0.4854, 0.6955], ["O", "8f", 0.1753, 0.3197, 0.401], ["O", "8f", 0.2138, 0.065, 0.1013], ["O", "8f", 0.2407, 0.125, 0.8139]], "relaxed_in": "r²SCAN+U (U = 1 eV on V)", "starting_structure": "a calculated one from the Materials Project"}, "ground_state": {"method": "r²SCAN+U", "program": "dft", "energy_above_hull_meV_per_atom": 0}, "notes_on_the_results": {"notes": ["By their coarse meshes of k-points, the list's energies can be several meV off.", "The lowest orders that were compared lie within 1 meV per magnetic atom of each other, so in this method the crystal would order only below about 10 K, if at all, unless other pairs of spins couple more strongly.", "Spins are opposed in all of the V–V pairs at 6.16 Å and in all at 6.30 Å. The spins form alternating (001) layers, 4.2 Å apart. With its spins parallel, the net moment is 2.00 μB per formula unit, which counts the spin outside the spheres too.", "This is the lowest state found from seven collinear starts. The list's distances and energies, per V, are from rougher runs with fewer k-points, on the structure relaxed from parallel spins. With the full k-points, and relaxed only where that promised a gain, this state lies 0.6 meV per V below parallel spins. Relaxing this order promised next to no gain, so its structure is the one to which the parallel start relaxed. The list leaves out further states, from −0.1 up.", "The electrons with a U may settle in several states, and this is the lowest that a search found in this cell."]}}